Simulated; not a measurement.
{"formula": "Ba4AuZn", "space_group": "P4/mmm", "property": "magnetic moments under pressure", "method": {"name": "r²SCAN+rVV10, from cells of slightly less and more volume with the shape and atoms relaxed, at 0 K", "program": "dft", "known_error": "In our tests of r²SCAN on three strongly magnetic metals, the net moment's fall with pressure was within 12% of the measured one in two of them, but three times too small in YFe₂, and in 29 crystals whose d ln m/d ln V was 1 or more, another meta-GGA found no magnetic order in half, and typically differed by a factor of two in the rest."}, "notes": ["Its molecules, chains or layers are only weakly bound to one another, so the modulus, and any slope per GPa, is rough.", "The values leave out spin–orbit coupling."], "caution": "Some of these results are doubtful; see the notes after them.", "values": {"log_moment_slope_with_log_volume": 2.84, "hydrostatic_bulk_modulus_GPa": 17.6}, "structure": {"cell": {"a": 4.056, "c": 15.2}, "sites": [["Ba", "2g", 0, 0, 0.3735], ["Ba", "2h", 0.5, 0.5, 0.1223], ["Au", "1a", 0, 0, 0], ["Zn", "1d", 0.5, 0.5, 0.5]], "relaxed_in": "r²SCAN+rVV10", "starting_structure": "a calculated one from the Alexandria database"}, "ground_state": {"method": "r²SCAN+rVV10", "program": "dft", "energy_above_hull_meV_per_atom": 2, "magnetic_order": "ferromagnetic", "kind_of_order_is_decided_in_this_method": false}, "notes_on_the_results": {"notes": ["With 2% less and more volume (steps of 0.02 in ln V), and the shape and atoms relaxed, in the same magnetic order, the pressure changes by +0.36 and −0.34 GPa, which is a bulk modulus of 17.6 GPa. Each 1% of volume changes a by 0.26% and c by 0.47%.", "The integral of the spin density's size, which is 0.19 μB per atom, changes by −6.61% when squeezed and by +4.77% when stretched, so d ln m/d ln V is 2.84. The net moment changes by −0.037 and +0.026 μB per formula unit.", "Its elastic constants didn't settle whether the structure is mechanically stable, and these results are for it with its symmetry kept.", "The remaining notes are on the crystal's structure and ground state.", "The magnetic order is undecided, since no order with opposed spins was tried. DFT often gives a metal weak moments that the real one lacks, so this one's may not be real."]}, "run_times": {"this_property": ["r²SCAN+rVV10 relaxation in a fixed cell, 7 runs (6 atoms, 392 k-points, spin-polarised): from 17 s to 45 s (both of those: 1 step) on 16 vCPUs, summing to 2.8 min."]}}